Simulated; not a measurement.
{"title": "A matched pair for the selective deposition of Mo: MoCl₅, with aniline as the inhibitor, on Mo(110) and on crystalline HfO₂", "precursor": "MoCl₅ [molybdenum pentachloride]", "inhibitor": "aniline", "co-reactant": "H₂ [hydrogen]", "series": ["Selective deposition: MoCl₅ [molybdenum pentachloride], after aniline, on two surfaces. The first is bare Mo(110), and the second is each member in turn"], "method": "Plane-wave PAW DFT, on periodic slabs. Learned potentials quenched any glass and proposed the poses and paths, and r²SCAN+rVV10 refined the lowest, so it gives the structures, bond lengths and charges. The other functionals' energies are single points on those structures, with hybrids only where the slab has a gap. A lower pose or path may exist, and only a few sorts of first reaction were searched. On a layer those were up to three sorts at what is left of the surface, and one attack on the inhibitor.", "known_errors": "Such calculations failed our test of whether they predict a measured selectivity. A kinetic rule, which we fixed beforehand, turned their energies into a call of growth on one surface, on the other, or with no selectivity. It was right for 22 of 50 published cases (44%), where always saying “no selectivity” is right for 25. Of the 25 selective cases it got 6 and had 3 backwards, and it called 9 of the other 25 selective. Where all the functionals agreed it was right for 19 of 38. On 24 further cases it got 11, as does that same guess. This tests the slabs, the energies and that rule together, and says nothing of any one energy's accuracy. The simpler comparisons of rates that are given here weren't tested themselves, and neither they nor the methods' agreement should be read as a forecast of whether or where a film grows. Each surface is one small, ideal patch, which is taken to stay as it is. A rate is that of the most reactive site that was found, however scarce, so a face with few such sites can seem as reactive as one with many. Steps, grain boundaries, dirt, later reactions, the precursor's decomposition in the gas and the growth of nuclei are left out, so a ratio of first steps' rates isn't a film's selectivity. This method's transition states missed our check against measurements: r²SCAN+rVV10 put 18 of 19, mostly of small molecules on silicon and metals, lower against the gas than experiments do, and was off by 0.38 eV on average (76% of their mean size, or 3.7 decades in a rate at 250 °C), and rev-vdW-DF2 by 0.30 eV (59%). A second check judged r²SCAN+rVV10's mean errors by pass marks that we fixed beforehand. Its measurements are mostly of small molecules, and its desorptions mostly of weakly bound ones, near 200 K. The 55 free-energy barriers to desorption from metals were 22% off, mostly too high, which passes, but is no better than guessing one value for all (rev-vdW-DF2 was 30% off, mostly too low, and misses). Without Au and Ag r²SCAN+rVV10's error is 32%, which would miss. The 31 on bare oxides and graphite were 18% off, which passes (rev-vdW-DF2 was 29% off, and misses). The 20 prefactors of desorption were 1.5 decades off, mostly too high, which only just passes, but is no better than guessing one value for all. The 16 free-energy barriers to a first reaction on metals were 26% off, mostly too low, which misses (rev-vdW-DF2 was 26% off, mostly too low, and misses). The 14 free-energy barriers to a layer's decomposition on metals were 51% off, mostly too high, which misses, and is no better than guessing one value for all (rev-vdW-DF2 was 50% off, and misses). The worst was four times too high, in a perfect layer that left its fragments no free site, and 3 more layers gave no value. The 10 chances that a precursor reacts at a collision were 4.2 decades off, too high in 8, which misses, and is no better than guessing one value for all (rev-vdW-DF2 was 4.0 decades off, too high in 8, and misses). About half of those references are our estimates from the dose that saturates a face, whereas the calculation is for its best site. The 12 chances that H₂ or CH₄ reacts at a collision with a metal were 1.6 decades off, too high in 12, which passes (rev-vdW-DF2 was 1.0 decades off, too high in 10, and passes). The 43 full layers' densities were 27% off, which misses. On metals the outcome was right for 42 of 43 molecules that react on heating, and 18 of 27 that leave whole, which misses. Another 5 of its slowest cases hadn't ended. No rate was checked for a precursor of Mo, Ru or Hf, on a native oxide, or for any precursor on a layer.", "definitions": "Energies are electronic ones, in eV, with no zero-point term. A binding energy, a top and a reaction energy count from the surface and the molecule apart, and are negative where they lie lower. A reaction's top is its highest saddle, or what stands in for one, and its products may lie higher still. Its barrier is that top above the whole molecule's bound state, as it's given. No barrier was searched between that state and the gas or a path's start, so the desorption barrier is taken as the binding's size. A reaction's values are those of the site where its path was followed, and its product may lie lower at another. A table of the fastest reaction's rates takes each method's own fastest at each temperature. But on a layer each reaction's way in from the gas was followed too, and gives the top where it's the harder step. A layer's loss counts from the intact layer, with any co-reactant apart. It's that of one of the better-held molecules, so a weaker one may go sooner, and the last ones later. A method that has no value for it is given r²SCAN+rVV10's in the fates. Those and the uptakes are a freshly dosed layer's, before any co-reactant. A star marks what is bound to the surface, and ·H a molecule or ligand that has taken up a hydrogen.", "rates": {"about": "Rates are by transition-state theory, from each named method's energies on r²SCAN+rVV10's structures, with a value for each temperature. The spread is the range of the methods' logarithms. rev-vdW-DF2 and optB88-vdW are close kin, so their agreement shows little. Gases are ideal, with their translation, rigid rotation, symmetry number and spin. Calculated vibrations are r²SCAN+rVV10's harmonic ones, of the whole molecule and of the surface's light atoms that it engages. A small imaginary one counts as real, and any under 50 cm⁻¹ is raised to that. Vibrations from the clean face are r²SCAN+rVV10's harmonic ones for the same sort of state without the inhibitor, so they leave out any entropy that crowding takes. Estimated vibrations come from a rule of ours, which turns a gas's rigid motions into soft vibrations and is fitted to calculated ones, so their prefactors are only typical ones. On 919 calculated states, most of them outside that fit, it misses the free energy's thermal part by 12% on average (about 13-fold in a rate at 280 °C), and by far more with bulky ligands, so it's shifted to match a like calculated state where there is one. Every site is taken to cover 0.2 nm², to match the calculated one, to ignore its neighbours and to trap each molecule that strikes it while it's empty. Desorption follows from that by detailed balance. “At once” marks a constant over kT/h, about 10¹³ s⁻¹, where this theory fails and no spread is given. A reaction's rate is how fast an unreacted site is converted for good, if that were its only reaction. A product can fall back until its by-product leaves, or until a further step uses it up, which is assumed to take a second. Only the time that a site spends unreacted is counted, so a rate can exceed that step's. A reaction with no barrier, whose product lies below the bound molecule, is taken straight from the gas, with no wait as that molecule, so its rate is an upper limit. A layer's group that leaves as a molecule counts as lost only once it's in the gas. An H atom that splits off an arriving molecule on a metal is assumed not to return. The rate includes the wait for a molecule, so it can't exceed the collisions, and methods that all reach that limit may still differ on the barrier. Tunnelling, other conformers and a weakly bound molecule's free gliding are left out, so the spread isn't the whole error. These are single steps on an ideal face, and not rates of growth.", "celsius": [250, 400, 550], "pressures_Pa": {"precursor": 10, "inhibitor": 100, "co-reactant": 100}}, "surfaces": {"Mo(110)": {"is": "bare Mo(110)", "work_function_eV": {"r²SCAN+rVV10": 4.74}}, "crystalline HfO₂": {"is": "hydroxylated monoclinic HfO₂(-111), with 2.3 terminal OH and 2.3 bridging OH per nm²", "note": "A terminal OH can lean over to bridge two Hf at almost no change of energy, so an adsorbate can move it. On the like face of ZrO₂ every OH is bridging.", "slab's_band_edges_from_the_vacuum_eV": {"r²SCAN+rVV10": {"highest_filled": -7.01, "lowest_empty": -2.15}, "HSE06-D3(BJ)": {"highest_filled": -7.74, "lowest_empty": -1.76}}}}, "precursor_on_the_clean_surfaces": {"Mo(110)": {"cell": "1.12 nm², 64 atoms before the gas, 3×3 k-points and 510 eV", "doubts": ["Some of these results are doubtful; see the notes after them."], "whole_molecule": {"held_by": "4 bonds between its Mo and the face's Mo and 8 bonds between its Cl and the face's Mo", "shortest_distances_Å": {"its Mo to the face's Mo": 2.58, "its Cl to the face's Mo": 2.41}, "its_most_stretched_bond": "Mo–Cl, by 16%", "bader_charge_of_the_bound_molecule_e": -1.8, "binding_energy_eV": {"r²SCAN+rVV10": -6.78, "rev-vdW-DF2": -6.31, "optB88-vdW": -6.23, "spread": "0.55 eV (8%)"}, "vibrations": "calculated", "desorption": {"log10_prefactor_per_second_at_400_C": 17.4, "log10_rate_constant_per_second": {"r²SCAN+rVV10": [-46.6, -32.3, -23.3], "rev-vdW-DF2": [-42.0, -28.8, -20.4], "optB88-vdW": [-41.3, -28.2, -19.9], "spread": [5.3, 4.1, 3.4]}}}, "fastest_reaction_by_r²SCAN+rVV10_at_400_C": {"equation": "MoCl₅ → MoCl₄* + Cl*", "doubts": ["Some of these results are doubtful; see the notes after them."], "sort": "scission of its Mo–Cl bond", "bader_charge_of_the_gas's_atoms_at_its_end_e": -2.19, "reaction_energy_eV": {"r²SCAN+rVV10": -7.56, "rev-vdW-DF2": -6.98, "optB88-vdW": -6.85, "spread": "0.71 eV (9%)"}, "vibrations": "calculated", "notes_on_the_results": {"doubts": ["No barrier was found on the path to its product, so its rate is an upper limit."]}}, "notes_on_the_results": {"doubts": ["The search for poses also met a reacted state (MoCl₅ → MoCl₃* + Cl* + Cl*) at about -7.7 eV in r²SCAN+rVV10, below the bound molecule and every product on the surface that is given. No path to it is given, so the molecule may be held more firmly than these values and rates suggest."]}}, "crystalline HfO₂": {"cell": "1.31 nm², 126 atoms before the gas, 1×1 k-points and 540 eV", "doubts": ["Some of these results are doubtful; see the notes after them."], "whole_molecule": {"held_by": "1 bond between its Mo and the face's O, 2 bonds between its Cl and the face's Hf and 1 hydrogen bond between its Cl and the face's H", "shortest_distances_Å": {"its Mo to the face's O": 1.8, "its Cl to the face's Hf": 2.57, "its Cl to the face's H": 2.39}, "its_most_stretched_bond": "Mo–Cl, by 17%", "bader_charge_of_the_bound_molecule_e": -0.45, "binding_energy_eV": {"r²SCAN+rVV10": -3.24, "rev-vdW-DF2": -2.77, "optB88-vdW": -3.01, "HSE06-D3(BJ)": -3.59, "ωB97M-V": -3.44, "spread": "0.82 eV (25%)"}, "vibrations": "calculated", "desorption": {"log10_prefactor_per_second_at_400_C": 17.2, "log10_rate_constant_per_second": {"r²SCAN+rVV10": [-12.4, -5.8, -1.6], "rev-vdW-DF2": [-7.9, 1.3], "optB88-vdW": [-10.1, -4.0, -0.2], "HSE06-D3(BJ)": [-15.7, -8.4, -3.7], "ωB97M-V": [-14.3, -7.2, -2.8]}}}, "fastest_reaction_by_r²SCAN+rVV10_at_400_C": {"equation": "O–H* + MoCl₅ → O–MoCl₄* + HCl, with that O pulled off the face", "sort": "exchange of its Cl with the face's O–H", "lengths_at_its_top_Å": {"O–H, parting": 1.02, "H–Cl, forming": 1.8, "Mo–O, forming": 1.95}, "reaction_energy_with_the_by_product_in_the_gas_eV": {"r²SCAN+rVV10": -2.9, "rev-vdW-DF2": -2.37, "optB88-vdW": -2.52, "HSE06-D3(BJ)": -3.15, "spread": "0.78 eV (27%)"}, "desorption_barrier_of_the_by_product_eV": {"r²SCAN+rVV10": 0.48, "rev-vdW-DF2": 0.39, "optB88-vdW": 0.46, "HSE06-D3(BJ)": 0.46, "spread": "0.09 eV (19%)"}, "vibrations": "calculated and estimated", "log10_prefactor_per_second_at_400_C": 13.0, "notes_on_the_results": {"doubts": ["A path with a saddle 0.80 eV lower was passed over, for its poorer product or its other stages."]}}, "other_reactions": [{"equation": "MoCl₅ → MoCl₄* + Cl*", "doubts": ["Some of these results are doubtful; see the notes after them."], "r²SCAN+rVV10": {"reaction_energy_eV": -3.8}, "notes_on_the_results": {"doubts": ["At 400 °C its product mostly falls back.", "Its saddle is DFT's version of a proposed path's top, and wasn't joined to the reactants and the product, so a higher one may lie on the way."]}}], "notes_on_the_results": {"doubts": ["The face has rearranged under the bound molecule, in that 1 of its Hf–O and 1 of its O–H bonds parted. The binding includes that, and no barrier to it was searched for.", "D3's coefficients for Mo switch near these structures, by a step of about 0.11 eV for each such atom, so HSE06-D3(BJ)'s values are less sure."]}}}, "inhibitor_on_the_clean_surfaces": {"Mo(110)": {"cell": "1.12 nm², 64 atoms before the gas, 3×3 k-points and 510 eV", "whole_molecule": {"held_by": "10 bonds between its C and the face's Mo and 1 bond between its N and the face's Mo", "shortest_distances_Å": {"its C to the face's Mo": 2.2}, "its_most_stretched_bond": "C–C, by 5%", "bader_charge_of_the_bound_molecule_e": -0.97, "binding_energy_eV": {"r²SCAN+rVV10": -3.47, "rev-vdW-DF2": -3.16, "optB88-vdW": -2.94, "spread": "0.53 eV (15%)"}, "vibrations": "calculated", "desorption": {"log10_prefactor_per_second_at_400_C": 18.8, "log10_rate_constant_per_second": {"r²SCAN+rVV10": [-14.3, -6.9, -2.2], "rev-vdW-DF2": [-11.3, -4.6, -0.3], "optB88-vdW": [-9.2, -2.9, 1.0], "spread": [5.1, 4.0, 3.2]}}}, "fastest_reaction_by_r²SCAN+rVV10_at_400_C": {"equation": "aniline → NHPh* + H*, by N–H scission", "doubts": ["Some of these results are doubtful; see the notes after them."], "sort": "scission of its N–H bond", "lengths_at_its_top_Å": {"N–H, parting": 1.4}, "bader_charge_of_the_gas's_atoms_at_its_end_e": -1.69, "barrier_eV": {"r²SCAN+rVV10": 0.92, "rev-vdW-DF2": 0.9, "optB88-vdW": 0.92, "spread": "0.02 eV (2%)"}, "top_eV": {"r²SCAN+rVV10": -2.55, "rev-vdW-DF2": -2.26, "optB88-vdW": -2.02, "spread": "0.53 eV (21%)"}, "reaction_energy_eV": {"r²SCAN+rVV10": -3.72, "rev-vdW-DF2": -3.34, "optB88-vdW": -3.16, "spread": "0.56 eV (15%)"}, "vibrations": "calculated", "log10_prefactor_per_second_at_400_C": 13.5, "notes_on_the_results": {"doubts": ["By r²SCAN+rVV10 at 400 °C its H could return within a second, so its rate holds only if that H is carried off.", "Its reaction energy is that of a lower form of the product, to which no way was calculated."]}}, "log10_rate_of_the_fastest_reaction_per_site_per_second": {"r²SCAN+rVV10": [5.3, 5.3, 5.3], "rev-vdW-DF2": [5.3, 5.3, 5.3], "optB88-vdW": [5.3, 5.3, 5.3], "spread": [0.0, 0.0, 0.0]}, "other_reactions": [{"equation": "aniline → C₆H₆N* + H*, by C–H scission", "r²SCAN+rVV10": {"reaction_energy_eV": -3.48}}]}, "crystalline HfO₂": {"cell": "1.31 nm², 126 atoms before the gas, 1×1 k-points and 540 eV", "whole_molecule": {"held_by": "1 bond between its N and the face's Hf and 1 hydrogen bond between its H and the face's O", "shortest_distances_Å": {"its N to the face's Hf": 2.41, "its H to the face's O": 1.93}, "bader_charge_of_the_bound_molecule_e": 0.06, "binding_energy_eV": {"r²SCAN+rVV10": -1.69, "rev-vdW-DF2": -1.47, "optB88-vdW": -1.66, "HSE06-D3(BJ)": -1.76, "ωB97M-V": -1.82, "spread": "0.35 eV (21%)"}, "vibrations": "calculated", "desorption": {"log10_prefactor_per_second_at_400_C": 17.9, "log10_rate_constant_per_second": {"r²SCAN+rVV10": [3.0, 6.3, 8.4], "rev-vdW-DF2": [5.1, 7.9, 9.7], "optB88-vdW": [3.3, 6.6, 8.6], "HSE06-D3(BJ)": [5.8, 8.0], "ωB97M-V": [1.7, 5.3, 7.6]}}}, "fastest_reaction_by_r²SCAN+rVV10_at_400_C": {"equation": "OH* + aniline → NHPh* + H₂O", "doubts": ["Some of these results are doubtful; see the notes after them."], "sort": "condensation of its N–H with the face's O–H group", "lengths_at_its_top_Å": {"N–H, parting": 1.66, "H–O, forming": 1.06, "Hf–N, forming": 2.27}, "barrier_eV": {"r²SCAN+rVV10": 1.17, "rev-vdW-DF2": 1.12, "optB88-vdW": 1.18, "HSE06-D3(BJ)": 1.16, "ωB97M-V": 1.32, "spread": "0.20 eV (17%)"}, "reaction_energy_with_the_by_product_in_the_gas_eV": {"r²SCAN+rVV10": 0.19, "rev-vdW-DF2": 0.25, "optB88-vdW": 0.17, "HSE06-D3(BJ)": 0.02, "ωB97M-V": 0.16, "spread": "0.23 eV (121%)"}, "desorption_barrier_of_the_by_product_eV": {"r²SCAN+rVV10": 1.19, "rev-vdW-DF2": 1.03, "optB88-vdW": 1.07, "HSE06-D3(BJ)": 1.09, "ωB97M-V": 1.12, "spread": "0.16 eV (13%)"}, "vibrations": "calculated and estimated", "log10_prefactor_per_second_at_400_C": 13.9, "notes_on_the_results": {"doubts": ["Its top has no imaginary vibration among the atoms that were moved, so it's very flat, or needs more of the face to move.", "A path with a saddle 0.26 eV lower was passed over, for its poorer product or its other stages."]}}, "log10_rate_of_the_fastest_reaction_per_site_per_second": {"r²SCAN+rVV10": [-0.3], "rev-vdW-DF2": [1.0, 1.8, 2.0], "optB88-vdW": [0.2, 2.6], "HSE06-D3(BJ)": [0.6, 3.5, 3.4], "ωB97M-V": [-1.3, 2.7]}, "other_reactions": [{"equation": "aniline → NHPh* + H*, by N–H scission", "doubts": ["Some of these results are doubtful; see the notes after them."], "r²SCAN+rVV10": {"reaction_energy_eV": -0.99}, "notes_on_the_results": {"doubts": ["At 400 °C its product mostly falls back.", "Bonds changed as its surface was relaxed, so that may differ from its description.", "Its reaction energy is that of a lower form of the product, to which no way was calculated."]}}]}}, "inhibitor_layers": {"Mo(110)": {"form": "a layer of C₆H₆N from aniline, held by N–Mo and C–Mo bonds (aniline → C₆H₆N* + ½ H₂)", "molecules_in_the_cell": 4, "molecules_per_nm2": 2.6, "height_Å": 2.8, "bonds_to_the_face": {"N–Mo": {"for_each_molecule": 2.2, "mean_Å": 2.29}, "C–Mo": {"for_each_molecule": 9.5, "mean_Å": 2.43}}, "share_of_the_face_hidden_from_above": 0.93, "widest_opening_from_above_Å": 1.1, "widest_opening_with_one_missing_Å": 4.7, "energy_of_adding_the_first_eV": {"r²SCAN+rVV10": -3.3, "rev-vdW-DF2": -3.06, "optB88-vdW": -2.84, "spread": "0.46 eV (14%)"}, "loss_by_H₂": {"equation": "C₆H₆N* + H₂ → aniline + H*", "doubts": ["Some of these results are doubtful; see the notes after them."], "top_eV": {"r²SCAN+rVV10": 1.12, "rev-vdW-DF2": 1.14, "optB88-vdW": 1.23, "spread": "0.11 eV (10%)"}, "note": "In r²SCAN+rVV10 its top is crossed far faster than this, and the rate is set by the escape of what leaves.", "reaction_energy_with_the_by_product_adsorbed_eV": {"r²SCAN+rVV10": -0.27, "rev-vdW-DF2": -0.11, "optB88-vdW": -0.04, "spread": "0.23 eV (85%)"}, "reaction_energy_with_the_by_product_in_the_gas_eV": {"r²SCAN+rVV10": 2.42, "rev-vdW-DF2": 2.2, "optB88-vdW": 2.02, "spread": "0.40 eV (17%)"}, "the_same_with_the_product_settled_to_a_lower_form_which_the_rates_do_not_use_eV": {"r²SCAN+rVV10": 2.03, "rev-vdW-DF2": 1.83, "optB88-vdW": 1.66, "spread": "0.37 eV (18%)"}, "vibrations": "calculated", "notes_on_the_results": {"doubts": ["A stretch of its way has no located saddle, and a higher one may lie there.", "One of its bonds parts where no saddle was located, so its saddle is that of another stage.", "The layer is crowded, in that its weakest molecule gains 0.5 eV less than a lone one in r²SCAN+rVV10. Any one molecule's loss can relieve that, so a fast loss may only thin the layer."]}}}, "crystalline HfO₂": {"form": "a layer of C₆H₆N from aniline, held by N–Hf bonds, in place of some of the face's OH (aniline + OH* → C₆H₆N* + H₂O)", "molecules_in_the_cell": 6, "molecules_per_nm2": 4.6, "height_Å": 4.6, "bonds_to_the_face": {"N–Hf": {"for_each_molecule": 1.5, "mean_Å": 2.23}}, "hydrogen_bonds": {"its N–H to the face's O": {"for_each_molecule": 0.5}}, "share_of_the_face_hidden_from_above": 0.99, "widest_opening_from_above_Å": 0.2, "widest_opening_with_one_missing_Å": 1.9, "energy_of_adding_the_first_eV": {"r²SCAN+rVV10": 0.13, "rev-vdW-DF2": 0.24, "optB88-vdW": 0.12, "HSE06-D3(BJ)": -0.04, "ωB97M-V": 0.02, "spread": "0.28 eV (215%)"}, "notes_on_the_results": {"doubts": ["At 200 °C, with the inhibitor at 100 Pa and what it gives off at 0.1 Pa, this layer's free energy is about 1.2 eV a cell above that of a layer of 3 molecules, by r²SCAN+rVV10 and a lone molecule's thermal terms. So it would fill only with more of the inhibitor, or less of that gas."]}}}, "precursor_on_a_full_layer": {"Mo(110)": {"cell": "1.54 nm², with 140 atoms in the slab and its layer, 2×2 k-points and a cutoff of 510 eV", "doubts": ["Some of these results are doubtful; see the notes after them."], "whole_molecule": {"held_by": "the charge that it has traded with the surface, with hydrogen bonding of its Cl to an inhibitor's H", "shortest_distances_Å": {"its Cl to an inhibitor's H": 2.27}, "height_of_its_Mo_above_the_undisturbed_layer's_highest_heavy_atom_Å": 3.3, "bader_charge_of_the_bound_molecule_e": -0.88, "binding_energy_eV": {"r²SCAN+rVV10": -2.32, "rev-vdW-DF2": -1.84, "optB88-vdW": -2.09, "spread": "0.48 eV (21%)"}, "vibrations": "estimated", "desorption": {"log10_prefactor_per_second_at_400_C": 16.8, "log10_rate_constant_per_second": {"r²SCAN+rVV10": [-4.1, 0.6, 3.5], "rev-vdW-DF2": [0.5, 4.1, 6.4], "optB88-vdW": [-2.0, 4.9]}}}, "fastest_reaction_by_r²SCAN+rVV10_at_400_C": {"equation": "[C₆H₅N]H* + MoCl₅ → [C₆H₅N]MoCl₄* + HCl, where the inhibitor's group is in square brackets", "sort": "an attack at the inhibitor's own N–H", "lengths_at_its_top_Å": {"N–H, parting": 1.53, "H–Cl, forming": 1.43, "Mo–N, forming": 1.88}, "barrier_eV": {"r²SCAN+rVV10": 1.76, "rev-vdW-DF2": 1.5, "optB88-vdW": 1.49, "spread": "0.27 eV (15%)"}, "reaction_energy_with_the_by_product_in_the_gas_eV": {"r²SCAN+rVV10": -0.73, "rev-vdW-DF2": -0.54, "optB88-vdW": -0.74, "spread": "0.20 eV (27%)"}, "desorption_barrier_of_the_by_product_eV": {"r²SCAN+rVV10": 0.6, "rev-vdW-DF2": 0.57, "optB88-vdW": 0.63, "spread": "0.06 eV (10%)"}, "vibrations": "estimated", "log10_prefactor_per_second_at_400_C": 12.0}, "note_on_the_rates": "They take the molecule to wait as the bound ion, whose coverage isn't known. An empty site's rate, which is an upper limit, has a log10 of 2.3 at 400 °C in r²SCAN+rVV10.", "log10_rate_of_the_fastest_reaction_per_site_per_second": {"r²SCAN+rVV10": [-1.2, 1.1], "rev-vdW-DF2": [-2.4, 0.5, 0.4], "optB88-vdW": [0.9, 2.0]}, "notes_on_the_results": {"doubts": ["The bound precursor is partly or wholly an ion, with no bond to the face or the layer. Such ions repel, so this binding holds only for about one to a cell, and doesn't show that they would fill the sites. No hybrid checked that transfer of charge, which semilocal functionals tend to overstate."]}}}, "precursor_on_a_layer_with_one_molecule_missing": {"Mo(110)": {"cell": "1.54 nm², with 127 atoms in the slab and its layer, 2×2 k-points and a cutoff of 510 eV", "not_searched": ["No further reaction was searched, since in the learned potential the precursor reacts freely with the face itself."], "whole_molecule": {"held_by": "bonding of its Mo to the face's Mo and bonding of its Cl to the face's Mo", "shortest_distances_Å": {"its Cl to the face's Mo": 2.48, "its Mo to the face's Mo": 2.53}, "height_of_its_Mo_above_the_undisturbed_layer's_highest_heavy_atom_Å": -0.2, "bader_charge_of_the_bound_molecule_e": -2.05, "binding_energy_eV": {"r²SCAN+rVV10": -6.45, "rev-vdW-DF2": -5.9, "optB88-vdW": -5.85, "spread": "0.60 eV (9%)"}, "vibrations": "estimated", "desorption": {"log10_prefactor_per_second_at_400_C": 18.1, "log10_rate_constant_per_second": {"r²SCAN+rVV10": [-42.8, -29.2, -20.6], "rev-vdW-DF2": [-37.5, -25.1, -17.2], "optB88-vdW": [-37.0, -24.7, -16.9], "spread": [5.8, 4.5, 3.7]}}}, "fastest_reaction_by_r²SCAN+rVV10_at_400_C": {"equation": "MoCl₅ → MoCl₄* + Cl*", "doubts": ["Some of these results are doubtful; see the notes after them."], "sort": "scission of its Mo–Cl bond", "vibrations": "from the clean face and estimated", "notes_on_the_results": {"doubts": ["No barrier was found on the path to its product, so its rate is an upper limit.", "That nothing hinders its way from the gas is the learned potential's finding alone."]}}, "log10_rate_of_the_fastest_reaction_per_site_per_second": {"r²SCAN+rVV10": [4.1, 4.1, 4.0], "rev-vdW-DF2": [4.1, 4.1, 4.0], "optB88-vdW": [4.1, 4.1, 4.0], "spread": [0.0, 0.0, 0.0]}}}, "run_times": {"about": "Measured hours of all the calculations that this pair draws on, most of which other records share. A card is a GPU.", "programs": ["dft", "dft", "PET-MAD-S 1.6.0", "simple-dftd3 1.7"], "r²SCAN+rVV10": {"core_hours": 1464.9, "card_hours": 0.94}, "rev-vdW-DF2": {"core_hours": 138.93}, "optB88-vdW": {"core_hours": 133.15}, "HSE06-D3(BJ)": {"core_hours": 328.64}, "ωB97M-V": {"core_hours": 444.81, "card_hours": 0.01}, "searches, and other runs": {"core_hours": 471.05, "card_hours": 0.33}}}